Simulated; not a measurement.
{"formula": "PrAgSn", "space_group": "P6_3mc", "property": "optical response and colour of a metal", "method": {"name": "r²SCAN", "program": "our DFT code", "known_error": "In our tests on 21 metals, its reflectance near 633 nm missed the measured one by 4 percentage points in the median, but by 19 to 28 in copper, TiN and AuAl₂, and in an earlier test by 38 in VN."}, "notes": ["The spectrum is that of independent particles, without local fields or spin–orbit coupling. The free electrons' damping isn't calculated, but taken as 0.1 eV. The transitions between bands are smeared by 0.1 eV, and their lifetimes, which would smooth peaks and dips, are left out.", "A reflectance is a flat surface's at normal incidence, and the colour is that of its mirror reflection in daylight. They and ε are means over polarisations. The film is free-standing and has that mean ε, and the sunlight is AM1.5G. The sphere is far smaller than the wavelength, and a value for a range is a mean over photon energy. The dip is the lowest clear local minimum from 390 to 750 nm, and its place is only rough.", "r²SCAN puts the filled d bands of Ag too high, so any transitions from them begin too low, in a true metal by some tenths of an eV. The 4f electrons of Pr are held in the core, so every transition from or to them is missing.", "The lowest plasmon is taken as the first energy at which ε₁ rises through zero with an ε₂ under 2, or under 5 if that zero is sharp. The strongest peak of energy loss can lie far higher. Over 8 eV ε₁ often grazes zero, so the plasmon can be many eV wide, and another zero could have counted. Its energy hasn't been tested against measurement.", "The remaining notes are on the crystal's structure and ground state.", "Pr is calculated as trivalent, with its 4f electrons held in the core, so their moment and levels are left out. Its PAW file is pslibrary's, regenerated with an added f projector that was set by agreement with VASP.", "The ground state's values with spin–orbit coupling are our DFT code's without it, plus the changes that VASP finds in r²SCAN, since our DFT code can't add it with our PAW files that hold 4f electrons in the core."], "caution": "The crystal's structure or ground state is in some doubt; see the notes after the results.", "structure": {"cell": {"a": 4.798, "c": 7.776}, "sites": [["Pr", "2a", 0, 0, 0], ["Ag", "2b", "1/3", "2/3", 0.199], ["Sn", "2b", "1/3", "2/3", 0.7795]], "relaxed_in": "r²SCAN", "starting_structure": "a calculated one from the Materials Project"}, "values": {"unscreened_plasma_energy_of_free_electrons_eV": 1.58, "least_unscreened_plasma_energy_over_polarisations_eV": 1.09, "polarisation_of_plasmon_and_onset": "across c", "lowest_plasmon_eV": 12.39, "interband_onset_eV": null, "reflectance_percent": {"450 nm": 45, "550 nm": 53, "633 nm": 56, "650 nm": 57}, "permittivity_at_633_nm": {"ε1": 0.91, "ε2": 27}, "dip_in_reflectance": {"wavelength_nm": 400, "reflectance_percent": 45}, "interband_ε2": {"0.5 eV": 2.4, "0.75 eV": 17, "1 eV": 19, "1.25 eV": 17, "1.5 eV": 20, "2 eV": 25, "3 eV": 13, "5 eV": 7.7}, "colour_CIELAB": {"L*": 78, "a*": 0, "b*": 7, "C*": 7}, "sunlight_absorbed_by_an_opaque_piece_percent": 49, "daylight_through_a_10_nm_film_percent": 23, "width_of_hyperbolic_range_eV": 0.0, "absorption_of_a_small_sphere_in_water_um2_per_um3": {"400 to 700 nm": 14, "700 to 1350 nm": 2.9}, "mean_interband_ε2_from_800_to_2500_nm": 16}, "ground_state": {"method": "r²SCAN", "program": "our DFT code", "energy_above_hull_meV_per_atom": 0, "magnetic_order_without_4f_moments": "none"}, "notes_on_the_results": {"notes": ["The free electrons' plasma energy is 1.58 eV (1.8 across c and 1.1 along c). The plasmon is given for light polarised across c, where the crystal conducts best. That polarisation's ε₁ first rises through zero at 0.32 eV, but with an ε₂ of 11 that is too damped to count as a plasmon. The lowest zero that is sharp, or has little loss, is the plasmon at 12.39 eV. By axis, the lowest plasmons are: none under 8 eV (a zero at 0.32 eV is too damped) across c and 6.83 eV (a zero at 0.18 eV is too damped) along c.", "Up to 8 eV, the mean ε₂ of the transitions between bands has a local peak of 36 at 1.8 eV. For light polarised across c, the ε₂ of the transitions between bands is already over 1 at 0.3 eV, the lowest energy that is looked at, so no onset is given. A clear window, in which it stays under 1 just above the plasmon, is looked for only where the plasmon lies under 5 eV.", "At 633 nm, by axis, ε is 4.0 + 20i across c and −5.2 + 40i along c. Depending on the polarisation, it reflects 50% across c and 66% along c, a contrast of 16 points.", "The absorption of a small sphere of it in water has no strong, clear peak between 0.5 and 5 eV, but rises to 77 μm² per μm³ by 5 eV. The sphere's plasmon needs ε₁ near −3.5 and a small ε₂.", "From 1.90 eV to 3.37 eV, ε₁ is negative for one polarisation and positive for another, and that is the widest of several such stretches. But to count as hyperbolic it has to be larger in size than ε₂ in both, and no such range is 0.05 eV wide. Within that stretch it comes nearest at 2.08 eV, where ε is 4.9 + 18i across c and −8.7 + 30i along c.", "The remaining notes are on the crystal's structure and ground state.", "Learned potentials relaxed some other structures of this formula and put them higher, and DFT didn't calculate them, so one may still be lower."]}, "run_times": {"this_property": ["Our DFT code, r²SCAN single point with independent-particle optics (6 atoms, 486 k-points, 54 empty bands): 9.5 min on 4 vCPUs (AMD EPYC)."]}}